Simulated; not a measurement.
{"formula": "Ra4LuMn3O12", "space_group": "R-3m", "property": "Bader charges", "method": {"name": "r²SCAN+U (U = 1.7 eV on Mn), with Bader's analysis of the density", "program": "our DFT code", "known_error": "In our tests on over 100 crystals, our DFT code's and VASP's mean charges of an element differed by 0.01 e in the median, and by about 0.3 e at most, in perchlorates, where our DFT code's match a calculation with all the electrons."}, "notes": ["Sites are numbered by element in the order of the structure's list, and are given only where an element's atoms differ by 0.05 e or more.", "A Bader charge is not an oxidation state: in a salt it's usually smaller, and in an alloy it also counts how the atoms share the space.", "Our own script averages the atoms' charges, and gives any maximum of the density on a bond between two like atoms of a non-metal or metalloid to those atoms.", "Electrons between the atoms, as in an electride, count as an atom's unless the density has a maximum there.", "The values leave out spin–orbit coupling.", "The remaining notes are on the crystal's structure and ground state.", "Nearly all the compounds of Ra from which the hull is built are copies of like elements' compounds, so a missing competing phase is likelier than usual.", "r²SCAN+U can choose the wrong magnetic order, or give one to a crystal that really has none."], "caution": "The crystal's structure or ground state is in some doubt; see the notes after the results.", "values": {"mean_charges_e": {"Ra": 1.65, "Lu": 2.19, "Mn": 1.97, "O": -1.22}, "charges_of_unlike_sites_e": {"O1": -1.19, "O2": -1.26}, "mean_basin_volumes_Å3": {"Ra": 24.9, "Lu": 11.3, "Mn": 6.6, "O": 12.8}}, "structure": {"cell": {"a": 5.883, "c": 28.521}, "sites": [["Ra", "6c", 0, 0, 0.1297], ["Ra", "6c", 0, 0, 0.2852], ["Lu", "3a", 0, 0, 0], ["Mn", "3b", 0, 0, 0.5], ["Mn", "6c", 0, 0, 0.4101], ["O", "18h", 0.1427, 0.8573, 0.4573], ["O", "18h", 0.1563, 0.8437, 0.6232]], "relaxed_in": "r²SCAN+U (U = 1.7 eV on Mn)", "starting_structure": "a guess, made by putting other elements into another crystal's structure, with its cell estimated from like compounds, by learned potentials and a fit to DFT's volumes"}, "ground_state": {"method": "r²SCAN+U", "program": "our DFT code", "energy_above_hull_meV_per_atom": 1, "magnetic_order": "ferromagnetic", "kind_of_order_is_decided_in_this_method": false}, "notes_on_the_results": {"notes": ["The remaining notes are on the crystal's structure and ground state.", "The magnetic order is undecided, since the lowest states are too close to rank with confidence.", "The ground state's Fermi level lies about 0.2 eV below a gap of about 2.4 eV, with 1 hole between them for every 20 atoms. A functional without exact exchange, or a high symmetry, can spread out a carrier that the real crystal traps.", "The crystal comes out as a metal with its U, which suits insulators: a U favours moments, and an order of charges or orbitals that would open a gap can be missed."]}, "run_times": {"this_property": ["Our DFT code, r²SCAN+U single point with Bader charges (20 atoms, 392 k-points, spin-polarised): 1.7 min on 16 vCPUs (Intel Xeon)."]}}